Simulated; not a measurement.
{"molecule": "WHCl2", "what": "How dichlorohydridotungsten ionises, takes up an electron and breaks into ions, in the gas", "formula": "HCl2W", "about": "Each species is calculated as one molecule in vacuum, in its lowest form found. Molecules are chosen to fill series, and some have never been made.", "series": ["The ions of MHCl2, in the gas", "The ions of WCl2X, in the gas", "The ions of WHX2, in the gas", "The ions of WHₙCl2, in the gas", "The ions of WH₃₋ₙClₙ, in the gas", "The ions of WHClₙ, in the gas", "Ions by the loss of H from MHCl2, in the gas", "Ions by the loss of X from WCl2X, in the gas", "Ions by the loss of H from WHX2, in the gas", "Ions by the loss of H from WH₃₋ₙClₙ, in the gas", "Ions by the loss of H from WHClₙ, in the gas", "Ions by the loss of Cl from MHCl2, in the gas", "Ions by the loss of Cl from WCl2X, in the gas", "Ions by the loss of X from WHX2, in the gas", "Ions by the loss of Cl from WHₙCl2, in the gas", "Ions by the loss of Cl from WH₃₋ₙClₙ, in the gas", "Ions by the loss of Cl from WHClₙ, in the gas"], "method": {"program": "PySCF 2.15.1, with density fitting. Our own code converges most of its orbitals, by direct minimisation, moves the atoms, and does some of its sums in a faster order.", "structures": "Relaxed in ωB97X-D3(BJ) and def2-TZVP (def2-SVP on C and H past 12 atoms), with core potentials beyond Kr, and with diffuse s and p functions for an anion. Differences of its forces gave the harmonic vibrations. Hirshfeld's charges and spins rest on spherical, spin-restricted Hartree–Fock atoms in their ground configurations, with fractional fillings.", "search": "A neutral's shapes, conformers and spins were searched with the learned potential OrbMol-v2, and then with DFT. Each ion was relaxed in its likely spins, first in def2-SVP, from the neutral's structure, from forms that the potential proposed and, with up to 8 atoms, from stretched and bent ones. It's the lowest form that any start reached, even if its bonds changed. Other isomers weren't searched for, and may lie lower.", "energies": "Differences of single points on those structures, with all electrons and scalar relativity (X2C), in x2c-TZVPPall with diffuse s, p and d functions (on H, x2c-TZVPall with a diffuse s). Each electronic state is the lowest found in ωB97X-D3(BJ), and the other methods start from it. Open shells are unrestricted, and so is a singlet where that was found to lower it. The main method is ωB97M-V, whose VV10 term is added after convergence, and B2GP-PLYP is a double hybrid. Each species has the spin that is lowest in ωB97M-V, unless all three other functionals put another lower. PBE0, and r²SCAN more so, tend to spread a hole or an extra electron too widely, which makes such ions too stable. An anion counts only if it holds its electron, in ωB97M-V and at its own structure, since the energy of one that doesn't depends on the basis.", "CCSD(T)": "On BHandHLYP's determinant of the same state, in x2c-QZVPPall with diffuse s to f functions (on H, x2c-TZVPPall with diffuse s and p). The empty orbitals are cut to the natural ones with fillings over about 10⁻⁴, and MP2 adds the rest. The valence is correlated, with the outer core of groups 1 to 12 and the filled d shell of groups 13 and 14. It isn't extrapolated to a complete basis.", "shared_terms": "Every method's value includes the same spin–orbit shift, from two-component X2C with Boettger's screening, in a split-valence basis, with 30% exact and 70% non-collinear Slater exchange, whose spin part is scaled where a transition metal's spin would otherwise change. In tests that scaling itself lowered a state by up to 0.14 eV (2% of an ionisation energy), and which states had it isn't recorded. The shift can also miss much of a degenerate level's lowering, which matters most in small radicals of heavy metals. Adiabatic values and thresholds are for 0 K, with the same unscaled zero-point energies. Vertical ones have none. An affinity is positive where the anion lies below the neutral.", "neutrals_whose_search_was_refined_in_PBE0-D3(BJ)_in_dft": ["WCl2"]}, "checks_against_measurements": ["On 24 measured vertical ionisation energies of transition metals' compounds (d⁰ and d¹⁰ halides and oxides, metallocenes and two carbonyls), ωB97M-V is off by a mean of 0.22 eV (2.3%), which passes the limit of 5% that was set beforehand, as do its trends. It had no case like this one, so this counts as unchecked.", "On 23 measured adiabatic ionisation energies of transition metals' compounds (small oxides, carbonyls, Cp compounds and three monofluorides), ωB97M-V is off by a mean of 0.22 eV (2.9%), which passes the limit of 5% that was set beforehand, as do its trends. It had no case like this one, so this counts as unchecked.", "On 36 measured adiabatic electron affinities of transition metals' compounds (mostly oxides and carbonyls, with only two halides), ωB97M-V is off by a mean of 0.20 eV (9.8%), which passes the limit of 12% that was set beforehand, as do its trends. It had no case like this one, so this counts as unchecked.", "On 14 measured vertical detachment energies (two thirds of them of metal halides' closed-shell anions), ωB97M-V is off by a mean of 0.13 eV (2.7%), but that is too few to judge. It gave no value for 1 more. Its mean signed error is -2.0%, and its largest is 0.22 eV. Its differences between related molecules are 17% off, and 5 of the 5 that are clearly not zero have the right sign. The other methods' mean errors are PBE0-D3(BJ) 11.1% on 14, r²SCAN-D4 15.0% on 14, B2GP-PLYP-D3(BJ) 5.4% on 14, CCSD(T) 1.2% on 14.", "On 16 measured thresholds of dissociative ionisation (of halomethanes, three hydrides and three carbonyls), ωB97M-V is off by a mean of 0.25 eV (2.1%), which passes the limit of 3% that was set beforehand, as do its trends. It had no case like this one, so this counts as unchecked.", "Vertical affinities and the other thresholds have no check of their own."], "check_of_the_search": "120 of these molecules, of up to 25 atoms, were drawn at random and calculated again from other starts, with twice the search. Of 63 main-group ones, 59 kept their ionisation energies and adiabatic affinity within 0.05 eV (about 0.5% of an ionisation energy), and in 1 a value changed by over 0.2 eV or only one search found the ion. Of 57 with a transition metal, 54 kept their ionisation energies and adiabatic affinity within 0.05 eV (about 0.5% of an ionisation energy), and in none a value changed by over 0.2 eV or only one search found the ion.", "check_in_a_second_code": "Psi4 1.11 repeated ωB97M-V's single points for 56 small molecules drawn at random, from its own first guess and with no search for the electronic state. Of 99 adiabatic ionisation energies and affinities, 88 agree within 0.02 eV (about 0.2% of an ionisation energy, or 1% of an affinity), and 9 differ by over 0.1 eV. In 8 of those Psi4's total energies are the higher, as they would be if it stopped in a higher state. The median difference is 0.3 meV. ", "doubts": ["Some of these results are doubtful; see the notes after them."], "ionisation": {"vertical_ionisation_energy": {"eV": {"ωB97M-V": 8.46, "PBE0-D3(BJ)": 8.42, "r²SCAN-D4": 8.26, "B2GP-PLYP-D3(BJ)": 8.3, "CCSD(T)": 8.36}, "agreement": "They agree on its sign, and span 0.20 eV (2% of ωB97M-V's).", "of_which_eV": {"spin–orbit": -0.03}}, "adiabatic_ionisation_energy": {"eV": {"ωB97M-V": 8.17, "PBE0-D3(BJ)": 8.13, "r²SCAN-D4": 8.0, "B2GP-PLYP-D3(BJ)": 8.03, "CCSD(T)": 8.11}, "agreement": "They agree on its sign, and span 0.17 eV (2% of ωB97M-V's).", "of_which_eV": {"zero-point": 0.02, "spin–orbit": -0.03}}, "the_ion's_relaxation_from_the_neutral's_structure_in_ωB97M-V_eV": -0.31, "the_orbital_that_is_emptied_in_ωB97M-V": {"percent_on": {"W 5d": 73, "Cl 3p": 25}, "rms_radius_Å": 1.6, "without_that_electron_it_is_a": "triplet"}}, "attachment": {"vertical_electron_affinity": {"eV": {"ωB97M-V": 1.4, "PBE0-D3(BJ)": 1.44, "r²SCAN-D4": 1.43, "B2GP-PLYP-D3(BJ)": 1.34, "CCSD(T)": 1.42}, "agreement": "They agree on its sign, and span 0.10 eV (7% of ωB97M-V's).", "of_which_eV": {"spin–orbit": 0.0}}, "adiabatic_electron_affinity": {"eV": {"ωB97M-V": 1.79, "PBE0-D3(BJ)": 1.77, "r²SCAN-D4": 1.75, "B2GP-PLYP-D3(BJ)": 1.71, "CCSD(T)": 1.81}, "agreement": "They agree on its sign, and span 0.10 eV (6% of ωB97M-V's).", "of_which_eV": {"zero-point": 0.04, "spin–orbit": -0.02}}, "anion's_vertical_detachment_energy": {"eV": {"ωB97M-V": 2.24, "PBE0-D3(BJ)": 2.25, "r²SCAN-D4": 2.22, "B2GP-PLYP-D3(BJ)": 2.17, "CCSD(T)": 2.23}, "agreement": "They agree on its sign, and span 0.08 eV (4% of ωB97M-V's).", "of_which_eV": {"spin–orbit": -0.05}}, "the_ion's_relaxation_from_the_neutral's_structure_in_ωB97M-V_eV": -0.37, "the_extra_electron's_orbital_in_the_relaxed_anion_in_ωB97M-V": {"percent_on": {"W 5d": 76, "Cl 3p": 18}, "rms_radius_Å": 1.6, "without_that_electron_it_is_a": "quartet"}}, "breaking": {"a_threshold_is": "The least energy that an electron has to bring, for two parts at rest in their lowest forms. An ion can appear later than that, since no barrier or rate of breaking is calculated, and attachment happens only at the molecule's resonances, which aren't calculated either. A negative threshold means that the step gives out energy. To break a bond into neutrals or an ion pair, an electron usually has to excite the molecule first, which can take several eV more than the energy given. Only the breaks that are listed were calculated, and another, such as one within a ligand or the loss of H2 or HX, may need less.", "breaks": [{"parts": [{"species": "WCl2", "name": "tungsten dichloride", "spins": {"WCl2": "quintet", "WCl2⁺": "quartet", "WCl2⁻": "quartet"}, "in_ωB97M-V_eV": {"adiabatic ionisation energy": 8.04, "adiabatic electron affinity": 2.15}}, {"species": "H", "name": "hydrogen atom", "spins": {"H": "doublet", "H⁺": "singlet", "H⁻": "singlet"}, "in_ωB97M-V_eV": {"adiabatic ionisation energy": 13.45, "adiabatic electron affinity": 0.76}}], "thresholds": [{"bond dissociation energy at 0 K": "WHCl2 → WCl2 + H", "eV": {"ωB97M-V": 3.0, "PBE0-D3(BJ)": 2.88, "r²SCAN-D4": 2.95, "B2GP-PLYP-D3(BJ)": 2.94, "CCSD(T)": 2.95}, "agreement": "They agree on its sign, and span 0.12 eV (4% of ωB97M-V's).", "of_which_eV": {"zero-point": -0.17, "spin–orbit": 0.0}}, {"dissociative ionisation": "e⁻ + WHCl2 → WCl2⁺ + H + 2 e⁻", "eV": {"ωB97M-V": 11.04, "PBE0-D3(BJ)": 10.9, "r²SCAN-D4": 10.87, "B2GP-PLYP-D3(BJ)": 10.86, "CCSD(T)": 10.93}, "agreement": "They agree on its sign, and span 0.18 eV (2% of ωB97M-V's).", "of_which_eV": {"zero-point": -0.16, "spin–orbit": -0.02}, "dissociation_energy_of_WHCl2⁺_into_these_in_ωB97M-V_eV": 2.87}, {"dissociative ionisation": "e⁻ + WHCl2 → WCl2 + H⁺ + 2 e⁻", "eV": {"ωB97M-V": 16.46, "PBE0-D3(BJ)": 16.52, "r²SCAN-D4": 16.56, "B2GP-PLYP-D3(BJ)": 16.52, "CCSD(T)": 16.55}, "agreement": "They agree on its sign, and span 0.10 eV (1% of ωB97M-V's).", "of_which_eV": {"zero-point": -0.17, "spin–orbit": 0.0}, "dissociation_energy_of_WHCl2⁺_into_these_in_ωB97M-V_eV": 8.29}, {"dissociative attachment": "e⁻ + WHCl2 → WCl2⁻ + H", "eV": {"ωB97M-V": 0.86, "PBE0-D3(BJ)": 1.1, "r²SCAN-D4": 1.31, "B2GP-PLYP-D3(BJ)": 0.91, "CCSD(T)": 0.88}, "agreement": "They agree on its sign, and span 0.45 eV (52% of ωB97M-V's).", "of_which_eV": {"zero-point": -0.18, "spin–orbit": -0.23}, "dissociation_energy_of_WHCl2⁻_into_these_in_ωB97M-V_eV": 2.64}, {"dissociative attachment": "e⁻ + WHCl2 → WCl2 + H⁻", "eV": {"ωB97M-V": 2.24, "PBE0-D3(BJ)": 2.3, "r²SCAN-D4": 2.27, "B2GP-PLYP-D3(BJ)": 2.43, "CCSD(T)": 2.23}, "agreement": "They agree on its sign, and span 0.20 eV (9% of ωB97M-V's).", "of_which_eV": {"zero-point": -0.17, "spin–orbit": 0.0}, "dissociation_energy_of_WHCl2⁻_into_these_in_ωB97M-V_eV": 4.03}, {"ion pair": "e⁻ + WHCl2 → WCl2⁺ + H⁻ + e⁻", "eV": {"ωB97M-V": 10.28, "PBE0-D3(BJ)": 10.32, "r²SCAN-D4": 10.19, "B2GP-PLYP-D3(BJ)": 10.35, "CCSD(T)": 10.21}, "agreement": "They agree on its sign, and span 0.16 eV (2% of ωB97M-V's).", "of_which_eV": {"zero-point": -0.16, "spin–orbit": -0.02}}]}, {"parts": [{"species": "WHCl", "name": "chlorohydridotungsten", "spins": {"WHCl": "quintet", "WHCl⁺": "quartet", "WHCl⁻": "sextet"}, "in_ωB97M-V_eV": {"adiabatic ionisation energy": 8.17, "adiabatic electron affinity": 1.36}}, {"species": "Cl", "name": "chlorine atom", "spins": {"Cl": "doublet", "Cl⁺": "triplet", "Cl⁻": "singlet"}, "in_ωB97M-V_eV": {"adiabatic ionisation energy": 12.99, "adiabatic electron affinity": 3.59}}], "thresholds": [{"bond dissociation energy at 0 K": "WHCl2 → WHCl + Cl", "eV": {"ωB97M-V": 4.53, "PBE0-D3(BJ)": 4.48, "r²SCAN-D4": 4.55, "B2GP-PLYP-D3(BJ)": 4.57, "CCSD(T)": 4.47}, "agreement": "They agree on its sign, and span 0.10 eV (2% of ωB97M-V's).", "of_which_eV": {"zero-point": -0.05, "spin–orbit": -0.03}}, {"dissociative ionisation": "e⁻ + WHCl2 → WHCl⁺ + Cl + 2 e⁻", "eV": {"ωB97M-V": 12.7, "PBE0-D3(BJ)": 12.7, "r²SCAN-D4": 12.73, "B2GP-PLYP-D3(BJ)": 12.68, "CCSD(T)": 12.65}, "agreement": "They agree on its sign, and span 0.08 eV (1% of ωB97M-V's).", "of_which_eV": {"zero-point": -0.03, "spin–orbit": -0.08}, "dissociation_energy_of_WHCl2⁺_into_these_in_ωB97M-V_eV": 4.53}, {"dissociative ionisation": "e⁻ + WHCl2 → WHCl + Cl⁺ + 2 e⁻", "eV": {"ωB97M-V": 17.51, "PBE0-D3(BJ)": 17.46, "r²SCAN-D4": 17.57, "B2GP-PLYP-D3(BJ)": 17.45, "CCSD(T)": 17.37}, "agreement": "They agree on its sign, and span 0.20 eV (1% of ωB97M-V's).", "of_which_eV": {"zero-point": -0.05, "spin–orbit": -0.01}, "dissociation_energy_of_WHCl2⁺_into_these_in_ωB97M-V_eV": 9.35}, {"dissociative attachment": "e⁻ + WHCl2 → WHCl⁻ + Cl", "eV": {"ωB97M-V": 3.17, "PBE0-D3(BJ)": 3.06, "r²SCAN-D4": 3.16, "B2GP-PLYP-D3(BJ)": 3.24, "CCSD(T)": 3.01}, "agreement": "They agree on its sign, and span 0.23 eV (7% of ωB97M-V's).", "of_which_eV": {"zero-point": -0.08, "spin–orbit": 0.03}, "dissociation_energy_of_WHCl2⁻_into_these_in_ωB97M-V_eV": 4.95}, {"dissociative attachment": "e⁻ + WHCl2 → WHCl + Cl⁻", "eV": {"ωB97M-V": 0.94, "PBE0-D3(BJ)": 0.96, "r²SCAN-D4": 0.98, "B2GP-PLYP-D3(BJ)": 1.06, "CCSD(T)": 0.95}, "agreement": "They agree on its sign, and span 0.12 eV (13% of ωB97M-V's).", "of_which_eV": {"zero-point": -0.05, "spin–orbit": 0.01}, "dissociation_energy_of_WHCl2⁻_into_these_in_ωB97M-V_eV": 2.73}, {"ion pair": "e⁻ + WHCl2 → WHCl⁺ + Cl⁻ + e⁻", "eV": {"ωB97M-V": 9.11, "PBE0-D3(BJ)": 9.18, "r²SCAN-D4": 9.16, "B2GP-PLYP-D3(BJ)": 9.17, "CCSD(T)": 9.13}, "agreement": "They agree on its sign, and span 0.07 eV (1% of ωB97M-V's).", "of_which_eV": {"zero-point": -0.03, "spin–orbit": -0.04}}]}], "notes": ["In ωB97M-V the lowest dissociative ionisation here is e⁻ + WHCl2 → WCl2⁺ + H + 2 e⁻, at 11.04 eV. It's the lowest in the other methods too.", "In ωB97M-V the lowest dissociative attachment here is e⁻ + WHCl2 → WCl2⁻ + H, at 0.86 eV. Another is lower in PBE0-D3(BJ) and r²SCAN-D4."]}, "structures": [{"species": "WHCl2", "spin": "quartet", "⟨S²⟩_in_ωB97M-V": 3.76, "spins_relaxed": ["doublet", "quartet"], "electronic_energies_of_other_low_spins_over_this_one_eV": {"doublet": {"ωB97M-V": 0.46, "PBE0-D3(BJ)": 0.57, "r²SCAN-D4": 0.41, "B2GP-PLYP-D3(BJ)": 0.5, "note": "This is a mixture of spins (⟨S²⟩ is 1.51 in ωB97M-V), so the pure doublet's gap may differ much."}}, "starts_relaxed": {"by the learned potential": 34, "by DFT": 10}, "in_ωB97X-D3(BJ)": {"parts": [{"part": "W", "count": 1, "Hirshfeld_charge_e": 0.4, "Hirshfeld_spin": 2.76}, {"part": "H", "count": 1, "distances_Å": {"W–H": 1.718}, "Hirshfeld_charge_e": -0.1, "Hirshfeld_spin": 0.02}, {"part": "Cl", "count": 2, "distances_Å": {"W–Cl": 2.253}, "Hirshfeld_charge_e": -0.15, "Hirshfeld_spin": 0.11}], "angles_degrees": {"Cl–W–Cl": [128], "Cl–W–H": [116]}, "zero_point_energy_eV": 0.224, "harmonic_wavenumbers_cm⁻¹": "85 88 398 409 625 2006", "atoms_Å": "W 0.000 0.000 0.000; H -0.485 -1.542 -0.580; Cl -0.905 1.778 -1.048; Cl 1.493 -0.007 1.687"}}, {"species": "WHCl2⁺", "spin": "triplet", "⟨S²⟩_in_ωB97M-V": 2.01, "spins_relaxed": ["singlet", "triplet", "quintet"], "electronic_energies_of_other_low_spins_over_this_one_eV": {"singlet": {"ωB97M-V": 0.32, "PBE0-D3(BJ)": 0.38, "r²SCAN-D4": 0.26, "B2GP-PLYP-D3(BJ)": 0.34, "note": "This is a mixture of spins (⟨S²⟩ is 0.97 in ωB97M-V), so the pure singlet's gap may differ much. It's probably about twice as large."}}, "starts_relaxed": {"by the learned potential": 44, "by DFT": 17}, "in_ωB97X-D3(BJ)": {"parts": [{"part": "W", "count": 1, "Hirshfeld_charge_e": 0.79, "Hirshfeld_spin": 1.96}, {"part": "H", "count": 1, "distances_Å": {"W–H": 1.68}, "Hirshfeld_charge_e": -0.01, "Hirshfeld_spin": 0.01}, {"part": "Cl", "count": 2, "distances_Å": {"W–Cl": 2.163}, "Hirshfeld_charge_e": 0.11, "Hirshfeld_spin": 0.01}], "angles_degrees": {"Cl–W–Cl": [140], "Cl–W–H": [110]}, "zero_point_energy_eV": 0.243, "harmonic_wavenumbers_cm⁻¹": "74 92 477 482 663 2125", "atoms_Å": "W 0.000 0.000 0.000; H 1.496 -0.765 -0.015; Cl -0.671 0.267 2.039; Cl -0.631 0.419 -2.026"}}, {"species": "WHCl2⁻", "spin": "quintet", "⟨S²⟩_in_ωB97M-V": 6.01, "spins_relaxed": ["singlet", "triplet", "quintet"], "electronic_energies_of_other_low_spins_over_this_one_eV": {"triplet": {"ωB97M-V": 0.44, "PBE0-D3(BJ)": 0.59, "r²SCAN-D4": 0.46, "B2GP-PLYP-D3(BJ)": 0.46, "note": "This is a mixture of spins (⟨S²⟩ is 2.31 in ωB97M-V), so the pure triplet's gap may differ much."}}, "starts_relaxed": {"by the learned potential": 60, "by DFT": 24}, "in_ωB97X-D3(BJ)": {"parts": [{"part": "W", "count": 1, "Hirshfeld_charge_e": -0.01, "Hirshfeld_spin": 3.62}, {"part": "H", "count": 1, "distances_Å": {"W–H": 1.733}, "Hirshfeld_charge_e": -0.17, "Hirshfeld_spin": 0.06}, {"part": "Cl", "count": 1, "distances_Å": {"W–Cl": 2.395}, "Hirshfeld_charge_e": -0.4, "Hirshfeld_spin": 0.15}, {"part": "Cl", "count": 1, "distances_Å": {"W–Cl": 2.408}, "Hirshfeld_charge_e": -0.42, "Hirshfeld_spin": 0.17}], "angles_degrees": {"Cl–W–Cl": [149], "Cl–W–H": [94, 117]}, "zero_point_energy_eV": 0.187, "harmonic_wavenumbers_cm⁻¹": "65 176 290 302 323 1861", "atoms_Å": "W 0.000 0.000 0.000; H -0.279 -1.648 -0.458; Cl -1.158 1.693 -1.237; Cl 1.532 -0.571 1.768"}}], "notes_on_the_results": {"doubts": ["The triplet of WCl2 lies too close to its quintet to be sure of its spin.", "The methods disagree on the spin of WCl2⁻: the sextet is lower in PBE0-D3(BJ) and r²SCAN-D4, by up to 0.41 eV. The relaxed WCl2⁻ is taken as the quartet in every method."]}, "run_times": ["search over shapes, conformers and spins, with the learned potential OrbMol-v2, 2 runs (3 to 4 atoms): 11 to 15 s each on 4 vCPUs (AMD EPYC, Intel Xeon).", "ωB97X-D3(BJ) relaxations of a neutral species, with its vibrations, and its single points in four functionals and with spin–orbit coupling, and its ions at that structure, its Hartree–Fock orbitals and its dipole in small fields, in PySCF, 5 runs (1 to 4 atoms): 6 to 1,065 s each on 4 vCPUs (AMD EPYC).", "CCSD(T) in a quadruple-zeta basis, in PySCF, 15 runs (3 to 4 atoms): 120 to 510 s each on 8 vCPUs (AMD EPYC, Intel Xeon).", "search over the ions' shapes, conformers and spins, with the learned potential OrbMol-v2, 3 runs (3 to 4 atoms): 22 to 32 s each on 4 vCPUs (AMD EPYC).", "ωB97X-D3(BJ) relaxations of a cation, with its vibrations, and its single points in four functionals and with spin–orbit coupling, in PySCF, 5 runs (1 to 4 atoms): 4 to 494 s each on 4 vCPUs (AMD EPYC, Intel Xeon).", "ωB97X-D3(BJ) relaxations of an anion, with its vibrations, and its single points in four functionals and with spin–orbit coupling, in PySCF, 5 runs (1 to 4 atoms): 4 to 1,028 s each on 4 vCPUs (AMD EPYC).", "CCSD(T) in a quadruple-zeta basis, in PySCF, 6 runs (1 atoms): 4 to 10 s each on 4 vCPUs (AMD EPYC)."]}